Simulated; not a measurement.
{"formula": "Sr2Pd2Sn3", "space_group": "C2/m", "property": "plasma frequency and Fermi velocity", "method": {"name": "r²SCAN", "program": "The DFT code and BoltzTraP2 26.3.1", "known_error": "In our tests on 28 metals, its plasma frequencies missed the measured ones by 13% in the median and were mostly too high, most of all in the magnets Fe and FeSn, at 1.7 and 2.6 times the measured."}, "notes": ["BoltzTraP2 interpolated the bands from 357 irreducible k-points. The sums over the Fermi surface are at 300 K, without spin–orbit coupling. The plasma frequency is Drude's, unscreened. All electrons are taken to have one mean free path λ, which isn't calculated. Correlations that make electrons heavier are left out."], "structure": {"cell": {"a": 11.539, "b": 4.46, "c": 7.789, "beta": 117.77}, "sites": [["Sr", "4i", 0.3574, 0, 0.2192], ["Pd", "4i", 0.3691, 0, 0.7793], ["Sn", "2a", 0, 0, 0], ["Sn", "4i", 0.1336, 0, 0.4478]], "relaxed_in": "r²SCAN", "starting_structure": "a calculated one from the Alexandria database"}, "values": {"plasma_frequency_eV": 3.79, "rms_fermi_velocity_1e5_m_per_s": 5.35, "resistivity_times_mean_free_path_1e-16_ohm_m2": 20.3, "lowest_plasma_frequency_eV": 3.6, "highest_plasma_frequency_eV": 4.04, "resistivity_times_mean_free_path_along_best_axis_1e-16_ohm_m2": 17.6, "resistivity_times_mean_free_path_along_worst_axis_1e-16_ohm_m2": 24.0}, "ground_state": {"method": "r²SCAN", "program": "dft", "energy_above_hull_meV_per_atom": 90, "magnetic_order": "none"}, "notes_on_the_results": {"notes": ["The plasma frequency is 4.04 eV at 14° from [101], 3.70 along b and 3.60 at 11° from [10−1], with a root mean square of 3.79. On their own k-mesh, these sums have 0.49 states per eV and atom at the Fermi level.", "The resistivity times λ is 17.6 × 10⁻¹⁶ Ω m² at 14° from [101], 20.2 along b and 24.0 at 10° from [10−1], with a harmonic mean of 20.3."]}, "run_times": {"this_property": ["r²SCAN single point with band energies, 3 runs (7 atoms, 240 k-points): from 9 s (bands at 357 k-points) to 13 s (bands at 320 k-points) on 16 vCPUs (AMD EPYC), summing to 35 s.", "BoltzTraP2, band interpolation and Boltzmann transport, 2 runs (7 atoms, 5 bands): 7 s (128 irreducible k-points) and 7 s (357 irreducible k-points) on 4 vCPUs (Intel Xeon).", "Together these used 10 vCPU-minutes."]}}